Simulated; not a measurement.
{"formula": "Nb2O5", "space_group": "P1", "property": "point defect", "of": {"defect": "S on O's site", "site": ["O", "1a", 0.6228, 0.4037, 0.85]}, "method": {"name": "DD-RSH-CAM supercell at one k-point, with the atoms held where r²SCAN left them after a search in PBEsol, and corrected for its size", "program": "VASP 6.6.1, with our DFT code for the band gap and the permittivities, and pydefect 0.10.1 for the correction"}, "notes": ["Charges from +4 to −2 were calculated, in a supercell of 168 atoms whose images lie 11.4 Å apart. There, at one mean-value k-point, away from Γ, VASP relaxed 24 defect structures with PBEsol, and then, with r²SCAN, the best at each charge that the defect held. A relaxation stops, often at its first step in the second functional, once it is predicted to gain under 4 meV more in the first or 8 meV in the second, and that gain is counted. One that runs out of steps may have up to 50 meV left. The size correction (after Kumagai and Oba) uses a static permittivity of 25 to 42 by axis. Of three sites it is on the one that is lowest at a charge of 0, by 0.43 and 1.46 eV in PBEsol. Its other charges were started only there, and on another site its levels may differ. Of the 40 sites that O has, only three were calculated.", "No charge more positive than +4 was calculated, though it may reach one, so a level may be missing. An electron that might trap itself beside it wasn't sought. Only the nearest neighbours are listed, so longer bonds may be left out.", "The remaining notes are on the crystal's structure and ground state.", "The gap in r²SCAN is typically 20 to 30% too narrow, by our tests."], "caution": "Some of these results are doubtful; see the notes after them.", "values": {"host_band_gap_eV": 4.03, "stable_charges": [4, 2, 0], "further_charges_may_be_stable": true, "transition_levels": [{"charges": "+4/+2", "above_valence_band_eV": 2.54, "below_conduction_band_eV": 1.48}, {"charges": "+2/0", "above_valence_band_eV": 2.8, "below_conduction_band_eV": 1.22}]}, "structure": {"cell": {"a": 3.809, "b": 14.487, "c": 15.202, "alpha": 104.89, "beta": 97.24, "gamma": 97.51}, "sites": [["Nb", "1a", 0, 0, 0], ["Nb", "1a", 0.008, 0.8072, 0.262], ["Nb", "1a", 0.0754, 0.6235, 0.5349], ["Nb", "1a", 0.1689, 0.0757, 0.2613], ["Nb", "1a", 0.2097, 0.8895, 0.5351], ["Nb", "1a", 0.3432, 0.1587, 0.5313], ["Nb", "1a", 0.423, 0.1159, 0.7341], ["Nb", "1a", 0.5553, 0.3851, 0.7303], ["Nb", "1a", 0.6019, 0.1988, 0.0042], ["Nb", "1a", 0.688, 0.651, 0.7304], ["Nb", "1a", 0.7101, 0.4674, 0.0036], ["Nb", "1a", 0.768, 0.2745, 0.2655], ["Nb", "1a", 0.8255, 0.9214, 0.733], ["Nb", "1a", 0.8357, 0.7285, -0.0005], ["Nb", "1a", 0.928, 0.5461, 0.266], ["Nb", "1a", 0.9405, 0.3532, 0.5325], ["O", "1a", 0.0117, 0.481, 0.5476], ["O", "1a", 0.0267, 0.3696, 0.6881], ["O", "1a", 0.0755, 0.1592, 0.9925], ["O", "1a", 0.0913, 0.0523, 0.1314], ["O", "1a", 0.1092, 0.9524, 0.2643], ["O", "1a", 0.1387, 0.871, 0.4155], ["O", "1a", 0.1511, 0.7612, 0.5462], ["O", "1a", 0.1703, 0.6519, 0.6942], ["O", "1a", 0.2131, 0.4517, 0.9858], ["O", "1a", 0.2555, 0.2392, 0.2746], ["O", "1a", 0.2619, 0.1178, 0.4089], ["O", "1a", 0.3082, 0.0476, 0.5731], ["O", "1a", 0.3274, 0.9517, 0.7067], ["O", "1a", 0.3563, 0.7397, 0.9881], ["O", "1a", 0.4061, 0.5345, 0.2771], ["O", "1a", 0.4386, 0.3228, 0.5587], ["O", "1a", 0.4579, 0.227, 0.6925], ["O", "1a", 0.5049, 0.1567, 0.8565], ["O", "1a", 0.5127, 0.0353, 0.9908], ["O", "1a", 0.5456, 0.8228, 0.2799], ["O", "1a", 0.5936, 0.6226, 0.571], ["O", "1a", 0.614, 0.5133, 0.7192], ["O", "1a", 0.6228, 0.4037, 0.85], ["O", "1a", 0.6622, 0.3221, 1.0011], ["O", "1a", 0.677, 0.2222, 0.134], ["O", "1a", 0.6936, 0.1153, 0.273], ["O", "1a", 0.7388, 0.905, 0.5773], ["O", "1a", 0.7534, 0.7935, 0.7177], ["O", "1a", 0.7692, 0.695, 0.8523], ["O", "1a", 0.7851, 0.5934, 0.9846], ["O", "1a", 0.8139, 0.5069, 0.1333], ["O", "1a", 0.8325, 0.3995, 0.2702], ["O", "1a", 0.8555, 0.3051, 0.4093], ["O", "1a", 0.869, 0.1975, 0.5442], ["O", "1a", 0.8972, 0.0771, 0.7213], ["O", "1a", 0.9118, 0.9694, 0.8561], ["O", "1a", 0.9329, 0.8749, 0.9952], ["O", "1a", 0.9397, 0.7677, 0.1322], ["O", "1a", 0.9814, 0.6812, 0.2809], ["O", "1a", 0.9927, 0.5796, 0.4129]], "relaxed_in": "r²SCAN", "starting_structure": "a calculated one from the Materials Project"}, "ground_state": {"method": "r²SCAN", "program": "our DFT code", "energy_above_hull_meV_per_atom": 0, "magnetic_order": "none"}, "notes_on_the_results": {"notes": ["VASP then ran DD-RSH-CAM on five of the defect's structures and on the perfect cell, with the atoms held. Those are the states that were stable in r²SCAN or might become so, and the hybrid hasn't tested any other charge. The valence-band top is the perfect cell's highest level, moved by r²SCAN's step from its k-point to the true top, and the gap of 4.0 eV is DD-RSH-CAM's by our DFT code. DD-RSH-CAM's share of exact exchange falls from 100% at short range to 21% at long range, which is the inverse of the crystal's electronic permittivity, and is half way between at 0.4 Å. Where a band edge is made of d levels whose shell isn't full, DD-RSH-CAM's gap can be far too wide: by 1 to 3 eV in the monoxides from MnO to NiO (Liu et al., 2020, J. Phys.: Condens. Matter 32, 015502). In our tests it is 0.7 eV too wide in TiO₂, whose shell is empty, and in LiCoO₂, whose cobalt has no moment, it is 6.5 eV where HSE06 gives 4.2.", "As the Fermi level rises through the gap, the defect's charge goes from +4 to +2, then 0. (+4/+2) lies 2.54 eV above the valence-band top and 1.48 eV below the conduction-band bottom. It takes more than one electron at once (negative U), and there the charge +3 lies 0.72 eV higher. (+2/0) lies 2.80 eV above the valence-band top and 1.22 eV below the conduction-band bottom. It takes more than one electron at once (negative U), and there the charge +1 lies 0.97 eV higher. No negative state was found to be stable in the gap.", "Counting from the valence-band top, the study from r²SCAN's energies, in HSE06's gap of 3.0 eV, has (+4/+2) at 1.72 eV; (+2/0) unsettled at 2.20 eV. That puts (+4/+2) 1.33 eV below HSE06's conduction-band bottom.", "At a charge of 0, it has 2 Nb at 2.13 to 2.56 Å, where O had 2 Nb at 1.75 to 2.24 Å, and lies 0.5 Å off the site. At a charge of +2, it has 1 O at 1.65 Å, where O had 1 Nb at 1.75 Å (of which 1 Nb is now 2.43 Å away), and lies 1.3 Å off the site. At a charge of +4, it has 2 O at 1.62 Å, where O had 1 Nb at 1.75 Å (of which 1 Nb is now 2.87 Å away), and lies 1.6 Å off the site.", "At a charge of +4, DD-RSH-CAM leaves a force of 1.9 eV/Å, net of any in the perfect cell, on an atom, so that state might gain up to some tenths of an eV by relaxing.", "Another form of this crystal is 4 meV per atom lower, so this one may be unstable to a distortion that this supercell can't hold."], "on_the_method": {"known_error": "This sort of defect wasn't checked systematically, but donors' levels deeper than 0.1 eV were 0.4 eV from measured ones on average, and anion vacancies' 0.2 eV."}}, "run_times": {"this_property": ["Our DFT code, r²SCAN DFPT permittivity and Born charges with their ground state (56 atoms, 24 k-points, further k-points of its own for the field's response): 3.9 min on 16 vCPUs (Intel Xeon).", "Our DFT code, RPA@r²SCAN dielectric matrix at one q-point with its ground state (56 atoms, 2 k-points, 3,306 empty bands, 100 eV screening cutoff): 7.2 min on 16 vCPUs (Intel Xeon).", "Our DFT code, DD-RSH-CAM single point (56 atoms, 10 k-points): 7.9 min on 32 vCPUs (Intel Xeon).", "Our DFT code, DD-RSH-CAM's screened stand-in single point with band energies (56 atoms, 10 k-points, bands at 3 k-points): 15 min on 32 vCPUs (Intel Xeon).", "Our DFT code, r²SCAN single point, 2 runs (56 atoms): 33 s (16 k-points) and 87 s (56 k-points) on 16 vCPUs (Intel Xeon).", "Our DFT code, HSE06 single point with band energies (56 atoms, 10 k-points, bands at 3 k-points): 11 min on 32 vCPUs (Intel Xeon).", "Our DFT code, r²SCAN single point with band energies (56 atoms, 24 k-points, bands at 4 k-points): 13 s on 16 vCPUs (AMD EPYC).", "Our DFT code, r²SCAN DFPT Γ-point phonons, permittivity and Born charges with their ground state (56 atoms, 24 k-points, further k-points of its own for the field's response): 20 min on 16 vCPUs (AMD EPYC).", "pydefect, finite-size charge corrections, 30 runs: 2 to 20 s each on 4 vCPUs, summing to 2.1 min.", "Its runs, timed or not, include those on the perfect crystal, and the semilocal search for the defect's structures."]}}